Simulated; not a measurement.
{"formula": "FrCaBr3", "space_group": "Pm-3m", "property": "electric field gradients and quadrupole couplings", "method": {"name": "r²SCAN+rVV10", "program": "dft", "known_error": "In our tests on 74 crystals, 83 quadrupole couplings of various elements lay typically 10% from the measured ones, and within 25% four times in five, though small ones can be far off."}, "notes": ["The gradients are for atoms at rest. Vzz is the tensor's principal value of largest size. A coupling is the size of eQVzz/h, for the isotope's tabulated quadrupole moment Q (Stone, IAEA, INDC(NDS)-0833, 2021).", "The values leave out spin–orbit coupling.", "The remaining notes are on the crystal's structure and ground state.", "Nearly all the compounds of Fr from which the hull is built are copies of like elements' compounds, so a missing competing phase is likelier than usual.", "The gap of a halide in r²SCAN+rVV10 is typically 25 to 35% too narrow, by our tests."], "values": {"sites": {"Fr": {"Vzz_1e21_V_per_m2": 0.0}, "Ca": {"Vzz_1e21_V_per_m2": 0.0}, "Br": {"Vzz_1e21_V_per_m2": 7.99, "asymmetry": 0.0, "Vzz_axis": "along ⟨100⟩ (towards a neighbouring Ca)", "isotope": "79Br", "quadrupole_coupling_size_MHz": 59.7, "highest_NQR_line_MHz": 29.8}}}, "structure": {"cell": {"a": 5.674}, "sites": [["Fr", "1a", 0, 0, 0], ["Ca", "1b", 0.5, 0.5, 0.5], ["Br", "3c", 0, 0.5, 0.5]], "relaxed_in": "r²SCAN+rVV10", "starting_structure": "a guess, made by putting other elements into another crystal's structure, with its cell estimated from like compounds, by learned potentials and a fit to DFT's volumes"}, "ground_state": {"method": "r²SCAN+rVV10", "program": "dft", "energy_above_hull_meV_per_atom": 0, "magnetic_order": "none"}, "notes_on_the_results": {"notes": ["Among the atoms of Br, Vzz lies along 3 different directions.", "By Löwdin's projections, Br's p orbital along the axis of Vzz holds 1.80 electrons, and the two across it 1.90 each on average. These counts move charge from anions to cations, so they compare only between sites with like neighbours, and to about 0.03 electron. In our tests an imbalance of under 0.2 electron followed the gradient poorly."]}, "run_times": {"this_property": ["r²SCAN+rVV10 single point with electric field gradients (5 atoms, 256 k-points): 12 s on 4 vCPUs (Intel Xeon).", "r²SCAN+rVV10 single point (5 atoms, 256 k-points): 17 s on 4 vCPUs (Intel Xeon).", "Together these used 1.9 vCPU-minutes."]}}